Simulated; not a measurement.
{"formula": "La3IrIn", "space_group": "P2_1/m", "property": "optical response and colour of a metal", "method": {"name": "r²SCAN", "program": "dft", "known_error": "In our tests on 21 metals, its reflectance near 633 nm missed the measured one by 4 percentage points in the median, but by 19 to 28 in copper, TiN and AuAl₂, and in an earlier test by 38 in VN."}, "notes": ["The spectrum is that of independent particles, without local fields or spin–orbit coupling. The free electrons' damping isn't calculated, but taken as 0.1 eV. The transitions between bands are smeared by 0.1 eV, and their lifetimes, which would smooth peaks and dips, are left out.", "A reflectance is a flat surface's at normal incidence, and the colour is that of its mirror reflection in daylight. They and ε are means over polarisations. The film is free-standing and has that mean ε, and the sunlight is AM1.5G. The sphere is far smaller than the wavelength, and a value for a range is a mean over photon energy.", "r²SCAN misplaces the f levels of La, so the transitions from or to them are unreliable.", "The lowest plasmon is taken as the first energy at which ε₁ rises through zero with an ε₂ under 2, or under 5 if that zero is sharp. The strongest peak of energy loss can lie far higher. Over 8 eV ε₁ often grazes zero, so the plasmon can be many eV wide, and another zero could have counted. Its energy hasn't been tested against measurement."], "values": {"unscreened_plasma_energy_of_free_electrons_eV": 2.36, "least_unscreened_plasma_energy_over_polarisations_eV": 2.02, "polarisation_of_plasmon_and_onset": "in the direction in which the crystal conducts best", "lowest_plasmon_eV": 11.55, "interband_onset_eV": null, "reflectance_percent": {"450 nm": 47, "550 nm": 52, "633 nm": 56, "650 nm": 56}, "permittivity_at_633_nm": {"ε1": -1.3, "ε2": 21}, "interband_ε2": {"0.5 eV": 49, "0.75 eV": 41, "1 eV": 36, "1.25 eV": 27, "1.5 eV": 23, "2 eV": 20, "3 eV": 12, "5 eV": 6.9}, "plasmonic_quality_−ε1/ε2_at_633_nm": 0.06, "colour_CIELAB": {"L*": 78, "a*": 2, "b*": 5, "C*": 6}, "sunlight_absorbed_by_an_opaque_piece_percent": 45, "daylight_through_a_10_nm_film_percent": 27, "width_of_hyperbolic_range_eV": 0.0, "absorption_of_a_small_sphere_in_water_um2_per_um3": {"400 to 700 nm": 18, "700 to 1350 nm": 5.2}, "mean_interband_ε2_from_800_to_2500_nm": 34}, "structure": {"cell": {"a": 5.977, "b": 7.6, "c": 7.299, "beta": 109.55}, "sites": [["La", "2e", 0.1401, 0.25, 0.139], ["La", "4f", 0.3185, 0.018, 0.7148], ["Ir", "2e", 0.6181, 0.25, 0.0122], ["In", "2e", 0.7972, 0.25, 0.6856]], "relaxed_in": "r²SCAN", "starting_structure": "a calculated one from the Open Quantum Materials Database"}, "ground_state": {"method": "r²SCAN", "program": "dft", "energy_above_hull_meV_per_atom": 24, "magnetic_order": "none"}, "notes_on_the_results": {"notes": ["The free electrons' plasma energy is 2.36 eV (2.9 at 6° from c, 2.1 nearly perpendicular to the bc plane and 2.0 along b). The plasmon is given for light polarised in the direction in which the crystal conducts best. That polarisation's ε₁ first rises through zero at 2.82 eV, but with an ε₂ of 9.9 that is too damped to count as a plasmon. The lowest zero that is sharp, or has little loss, is the plasmon at 11.55 eV.", "For light polarised in the direction in which the crystal conducts best, the ε₂ of the transitions between bands is already over 1 at 0.3 eV, the lowest energy that is looked at, so no onset is given. A clear window, in which it stays under 1 just above the plasmon, is looked for only where the plasmon lies under 5 eV.", "At 633 nm, by axis, ε is −3.2 + 15i perpendicular to the ab plane, −1.7 + 22i along a and 1.1 + 24i along b. Depending on the polarisation, the reflectance runs from 54 to 57%, a contrast of 3 points.", "The absorption of a small sphere of it in water has no strong, clear peak between 0.5 and 5 eV, but rises to 77 μm² per μm³ by 5 eV. The sphere's plasmon needs ε₁ near −3.5 and a small ε₂.", "From 0.35 eV to 2.00 eV, ε₁ is negative for one polarisation and positive for another, and that is the widest of several such stretches. But to count as hyperbolic it has to be larger in size than ε₂ in both, and no such range is 0.05 eV wide. Within that stretch it comes nearest at 1.24 eV, where ε is −11 + 27i nearly perpendicular to the ab plane and 9.4 + 28i along b.", "The remaining notes are on the crystal's structure and ground state.", "Another structure of this formula, one from OQMD in space group Cmmm, lies 14 meV per atom below the crystal."]}, "run_times": {"this_property": ["r²SCAN single point with independent-particle optics (10 atoms, 192 k-points, 231 bands, k·p interpolation between the k-points): 78 s on 16 vCPUs (Intel Xeon)."]}}